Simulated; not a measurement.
{"material": "amorphous Co₇₅Ga₁₂Zr₇B₆", "nominal_atomic_percent": {"B": 6.0, "Co": 75.0, "Ga": 12.0, "Zr": 7.0}, "how_its_cells_were_made": "The learned potential PET-OMat-S 1.0 cooled 4 melts of about 100 atoms (starting temperature 2800 to 3300 K) at 76 to 91 K/ps, with its pressure corrected to DFT's, to 45% of their starting temperature, and then to 300 K in a few ps. VASP, in r²SCAN at one k-point, with collinear spin from a ferromagnetic start, then relaxed each glass's atoms and volume at 0 K. So fast a quench leaves more disorder than a real glass has, and the composition may really crystallise or unmix.", "cell": "Number 4 of 4. One cell's values scatter about the glass's.", "atoms_in_the_cell": {"B": 6, "Co": 76, "Ga": 12, "Zr": 7}, "structure": {"method": "A learned potential's quench, relaxed in r²SCAN by VASP.", "cubic_cell_side_angstrom": 10.59, "positions_angstrom": {"B": [[7.57, 7.7, 4.95], [4.54, 1.36, 5.09], [1.77, 9.63, 4.04], [9.5, 10.54, 2.82], [0.92, 1.37, 6.85], [1.02, 4.48, 5.31]], "Co": [[5.97, 8.25, 3.96], [1.15, 3.37, 7.02], [9.46, 1.38, 4.14], [0.5, 9.33, 1.23], [9.78, 1.73, 1.63], [5.32, 3.11, 5.87], [7.97, 5.62, 4.21], [4.86, 10.56, 2.93], [1.53, 9.75, 9.67], [2.21, 3.72, 9.1], [10.5, 8.9, 3.57], [5.19, 9.03, 8.01], [7.58, 2.76, 4.34], [8.83, 9.75, 1.21], [1.31, 5.84, 7.08], [9.06, 6.05, 10.2], [5.98, 4.66, 7.94], [5.06, 3.9, 1.57], [7.99, 6.48, 6.46], [7.76, 10.38, 8.16], [8.24, 4.65, 8.39], [0.99, 2.4, 4.83], [4.37, 8.21, 2.19], [7.33, 3.26, 1.82], [5.89, 4.52, 3.88], [10.56, 10.44, 7.87], [0.72, 0.05, 5.39], [8.24, 9.57, 4.11], [2.12, 7.76, 3.26], [6.49, 3.13, 9.9], [1.85, 0.94, 0.68], [5.43, 7.85, 0.07], [3.62, 1.82, 1.96], [0.12, 4.69, 8.97], [6.91, 9.57, 10.17], [0.48, 7.19, 10.15], [6.83, 9.01, 6.29], [9.86, 5.15, 6.18], [5.3, 0.6, 6.86], [7.47, 4.26, 6.05], [1.72, 1.46, 8.75], [4.71, 6.49, 8.84], [9.52, 2.97, 5.89], [1.57, 8.27, 5.58], [5.48, 2.23, 3.4], [2.72, 9.91, 2.27], [2.61, 6.15, 5.14], [0.81, 0.6, 2.97], [5.86, 0.84, 9.25], [2.19, 9.91, 7.27], [4.14, 6.05, 0.85], [2.96, 1.54, 6.4], [2.72, 3.98, 0.79], [5.78, 1.46, 1.05], [8.5, 7.54, 3.04], [9.8, 6.63, 8.12], [3.37, 8.37, 9.3], [4.48, 2.6, 8.09], [7.59, 1.0, 2.63], [6.64, 5.4, 10.52], [3.71, 0.26, 8.66], [4.44, 4.4, 9.79], [7.91, 7.63, 0.73], [0.4, 4.99, 0.73], [1.1, 8.04, 8.05], [10.28, 0.53, 10.23], [3.86, 2.11, 10.28], [1.47, 2.78, 2.35], [3.23, 7.39, 7.16], [8.96, 3.72, 0.19], [4.18, 6.16, 3.4], [2.37, 6.07, 9.41], [2.84, 0.98, 4.03], [0.58, 2.79, 0.01], [10.53, 7.02, 1.92], [8.5, 5.49, 1.78]], "Ga": [[4.31, 10.14, 0.37], [6.64, 9.34, 1.99], [1.92, 5.44, 2.62], [6.46, 0.32, 4.76], [7.97, 1.21, 0.02], [2.37, 7.79, 0.85], [6.26, 6.39, 2.23], [6.98, 2.27, 7.47], [0.07, 6.57, 4.38], [9.45, 8.91, 9.45], [3.53, 4.71, 7.18], [8.83, 0.54, 6.19]], "Zr": [[3.27, 3.64, 4.34], [9.61, 8.49, 6.29], [4.03, 9.34, 5.26], [7.19, 7.38, 8.6], [5.47, 6.42, 5.84], [9.93, 3.95, 3.31], [9.67, 2.31, 8.42]]}}, "density": {"method": "The volume that VASP's r²SCAN gave after the learned potential's quench.", "known_error": "Against 31 measured amorphous metals it was 3% high on average, and its root-mean-square error in a change was 9%.", "g_per_cm3": 8.41}}